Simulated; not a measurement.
{"step": "Rh(cyclo[CH2CH2CHCHCH2CHCHCH])(EtCp)* → Rh(EtCp)* + cyclo[CH2CH2CHCHCH2CHCHCH]*", "abbreviations": {"EtCp": "ethylcyclopentadienyl, C7H9"}, "face": "Rh(111)", "about": "Part of a network of reactions for the thermal atomic layer deposition of Rh on itself. The slab was cut from the crystal at rev-vdW-DF2's lattice (a = 3.811 Å), and is 6.6 Å thick, with its lowest 50% of atoms held. In rev-vdW-DF2's tests of this slab with Cl, CO and an adatom, a finer k-mesh than the energies' moved an energy of adsorption by up to 0.01 eV (0.6%), a wider cell (where the site was the same) by 0.04 eV (2.1%), and more held layers by 0.06 eV (3.0%), where the percentages are of those energies' mean size. The clean slab has no moment in rev-vdW-DF2, but r²SCAN+rVV10 has a magnetic state that is 3 meV an atom lower, which isn't used.", "method": "Plane-wave PAW DFT in our DFT code. rev-vdW-DF2 made the structures and vibrations, from starts that learned potentials proposed, and r²SCAN+rVV10, optB88-vdW and RPBE are single points on those structures. optB88-vdW is close kin to rev-vdW-DF2, so their agreement shows little, and RPBE has no dispersion, so it binds large fragments too weakly. A star marks what is adsorbed. Each fragment is alone in its cell on a clean face, where a film that grows is crowded and rough. Energies are electronic, with no zero-point energy unless they say so. The slab is Rh100, with its lowest 50 atoms held, in a cell of 1.57 nm² by 25 Å, with a dipole correction. Its k-mesh is 2×2 shifted for structures and 3×3 for energies, which are extrapolated from a Gaussian smearing of 0.2 eV. Each energy had a search for lower electronic states. rev-vdW-DF2's also tested for a magnet, and the other methods have spin only where it found one. Wavenumbers are with the slab held still, so by the reduced mass the stretch of a bond to one of its atoms is too low, by up to about half where that atom is much the lighter. Reactants and products are each at their lowest found, and apart, from runs that aren't among those timed here. Atoms count as bonded within 1.22 times the sum of their covalent radii plus 0.1 Å, and hollows of different stacking aren't told apart.", "search": "The learned potential PET-MAD began 32 scans, and refined the lowest, which it also tried at 24 other places. Another learned potential climbed from 32 copies of the lowest tops. DFT tried 4 of the lowest paths, and a lower one may exist. Moves between sites and conformers are taken to be faster than the step. One calculator jumped between all these structures, which is the likely cause of any warning on its trajectory's energy.", "known_errors": ["Against 15 barriers of small molecules on Ru, Rh, Ir and NiAl, derived from measurements (three are those of functionals that match molecular beams, one of them RPBE), the mean absolute error was 0.41 eV (46% of the mean size) in rev-vdW-DF2, 0.50 (55%) in r²SCAN+rVV10, 0.35 (39%) in optB88-vdW and 0.16 (18%) in RPBE. On average rev-vdW-DF2 put the 7 from the gas 0.56 eV (77%) too low, the 5 splittings on the surface 0.29 eV (31%) too low and the 3 recombinations 0.28 eV (22%) too high. In rev-vdW-DF2, 29 differences between them of over 0.2 eV (0.87 on average) were 58% off, and 86% had the right sign. So rev-vdW-DF2 missed our pass mark (0.2 eV and 25%, with differences under 50% off and 85% right in sign). RPBE met it. Trends between faces are barely tested. No measured case had a halogen, a precursor or a large ligand, or was on Mo or a silicide.", "In all 26 whole reactions that were checked against tabulated enthalpies (of metal halides, carbonyls and RuO₄), all four methods put the way from the gaseous precursor to the film too far uphill, by a mean 1.6 to 1.9 eV a molecule (47% to 57% of the mean size). Their spread doesn't show this error, and how it's shared among the steps is unknown.", "A random 162 steps were searched again on PET-MAD alone, about three times as hard and from another seed. In rev-vdW-DF2 its top was over 0.1 eV lower (about 14% of a typical barrier) in 24, and that much higher in 11. Only 10 of the lower ones were converged saddles that lead to the products, and those were at most 0.5 eV lower.", "As a test of the program alone, VASP made r²SCAN+rVV10 single points on the same structures for 1099 steps of smaller fragments without spin. Its barriers differed from our DFT code's by a mean 0.004 eV (0.6% of their mean size), and by at most 0.03."], "outcome": "The top is a saddle that was converged on DFT's forces, with a negative curvature along its mode. DFT relaxations from its two sides gave the structures before and after it. Those could stop at 0.05 eV/Å, so either may be a shelf and no true minimum. It's the highest point of a path of several stages, not all of which DFT followed.", "top_above_the_reactants_eV": {"rev-vdW-DF2": 1.01, "r²SCAN+rVV10": 1.03, "optB88-vdW": 1.03, "RPBE": 1.19, "range": "0.18 eV, 17% of their mean size (0.02 eV without RPBE)"}, "reaction_energy_eV": {"rev-vdW-DF2": -0.22, "r²SCAN+rVV10": -0.23, "optB88-vdW": -0.27, "RPBE": -0.81, "range": "0.59 eV, 154% of their mean size (0.05 eV without RPBE)", "signs": "agree"}, "rates": {"about": "By transition-state theory, at kT/h over the highest in free energy of the top and the two sides, with no tunnelling, diffusion or count of equivalent paths. Where two fragments meet, a constant is per site, and is to be multiplied by both coverages. The adsorbate's atoms vibrate harmonically on a rigid slab, with imaginary modes and those under 50 cm⁻¹ raised to that, which understates the entropy of what is loosely bound.", "°C": [200, 300, 400], "forward": {"rev-vdW-DF2_zero_point_change_to_the_top_eV": -0.02, "rev-vdW-DF2_prefactor_over_the_top_at_300_°C_per_s": "4.5e+12", "log10_rate_constant_per_s": {"rev-vdW-DF2": [2.0, 3.9, 5.2], "r²SCAN+rVV10": [1.8, 3.7, 5.1], "optB88-vdW": [1.8, 3.8, 5.1], "RPBE": [0.1, 2.3, 3.9], "range": [1.9, 1.6, 1.3], "range_without_RPBE": [0.2, 0.2, 0.1]}}, "backward": {"rev-vdW-DF2_zero_point_change_to_the_top_eV": -0.1, "rev-vdW-DF2_prefactor_over_the_top_at_300_°C_per_s": "1.6e+11", "log10_rate_constant_per_s": {"rev-vdW-DF2": [-0.8, 1.3, 2.8], "r²SCAN+rVV10": [-1.1, 1.1, 2.6], "optB88-vdW": [-1.5, 0.7, 2.3], "RPBE": [-9.0, -5.5, -3.0], "range": [8.2, 6.8, 5.8], "range_without_RPBE": [0.7, 0.6, 0.5]}}}, "in_rev-vdW-DF2": {"apart": {"Rh(cyclo[CH2CH2CHCHCH2CHCHCH])(EtCp)*": "Rh to 3 Rh; C to 1 Rh (×7)", "Rh(EtCp)*": "Rh to 3 Rh", "cyclo[CH2CH2CHCHCH2CHCHCH]*": "C to 2 Rh; C to 1 Rh (×4)"}, "along_the_path": {"before": {"eV_against_the_top_on_the_structures_mesh": -0.23, "parting_Rh1–C35_Å": 2.09, "bonded": "Rh to 3 Rh; C to 1 Rh (×9)"}, "top": {"eV_against_the_top_on_the_structures_mesh": 0.0, "parting_Rh1–C35_Å": 2.46, "bonded": "Rh to 4 Rh; C to 1 Rh (×9)"}, "after": {"eV_against_the_top_on_the_structures_mesh": -0.73, "parting_Rh1–C35_Å": 3.77, "bonded": "Rh to 3 Rh; C to 1 Rh (×8); C to 2 Rh"}}, "at_the_top": {"bonds_to_the_slab_Å": {"Rh1–Rh(s)": [2.5, 2.51, 2.94, 3.01], "C9–Rh(s)": [2.14], "C10–Rh(s)": [2.26], "C12–Rh(s)": [2.15], "C14–Rh(s)": [2.2], "C18–Rh(s)": [2.2], "C20–Rh(s)": [2.12], "C25–Rh(s)": [2.19], "C27–Rh(s)": [2.17], "C35–Rh(s)": [2.38]}, "own_bonds_Å": {"C2–C6": 1.54, "C6–C9": 1.51, "C9–C10": 1.45, "C10–C12": 1.47, "C12–C14": 1.44, "Rh1–C16": 2.07, "C9–C16": 1.5, "C14–C16": 1.5, "Rh1–H17": 2.01, "C16–H17": 1.15, "C18–C20": 1.47, "C20–C22": 1.52, "C22–C25": 1.52, "C25–C27": 1.42, "C27–C29": 1.51, "Rh1–H31": 1.98, "C29–H31": 1.14, "C29–C32": 1.53, "Rh1–C35": 2.46, "C18–C35": 1.45, "C32–C35": 1.53}, "bader_charge_e": -0.32, "bader_charges_e": {"Rh1": 0.17, "C2": 0.03, "C6": 0.05, "C9": -0.06, "C10": -0.12, "C12": -0.09, "C14": -0.09, "C16": -0.11, "C18": -0.1, "C20": -0.07, "C22": 0.05, "C25": -0.1, "C27": -0.08, "C29": 0.03, "C32": 0.05, "C35": -0.12}, "work_function_eV": {"clean": 5.42, "with_it": 3.98}, "d_band_centre_of_the_bonded_atoms_when_clean_eV": -1.77, "largest_move_of_a_slab_atom_Å": 0.36, "wavenumbers_cm-1": "82i 60 72 79 89 102 114 125 149 173 181 208 219 240 246 248 295 298 317 330 347 364 368 378 430 447 523 547 565 582 625 643 659 722 737 744 764 773 787 789 802 828 837 855 858 862 906 919 920 940 951 958 959 985 996 1006 1024 1026 1043 1092 1101 1127 1164 1170 1185 1189 1205 1233 1251 1277 1282 1285 1298 1308 1309 1320 1343 1344 1346 1354 1366 1400 1406 1427 1442 1444 1446 1454 2443 2468 2767 2855 2882 2887 2913 2923 2928 2931 2932 2934 2935 2950 2997 3010 3012 3044 3066 3078", "structure_Å": "Rh1 0.00 0.00 2.06; C2 3.64 0.08 4.51; H3 4.31 0.93 4.72; H4 4.06 -0.81 5.01; H5 2.67 0.29 4.97; C6 3.51 -0.17 3.00; H7 4.50 -0.41 2.58; H8 2.87 -1.05 2.81; C9 2.94 1.03 2.27; C10 3.69 2.26 2.11; H11 4.73 2.36 2.42; C12 2.75 3.40 2.15; H13 3.05 4.39 2.51; C14 1.42 2.87 2.22; H15 0.57 3.44 2.60; C16 1.49 1.39 2.40; H17 1.05 1.05 3.41; C18 -3.19 1.82 2.15; H19 -3.17 2.94 2.11; C20 -4.57 1.31 2.16; H21 -5.27 2.13 2.41; C22 -5.01 0.02 2.81; H23 -6.11 -0.02 2.68; H24 -4.86 0.06 3.91; C25 -4.47 -1.29 2.27; H26 -5.24 -2.07 2.22; C27 -3.15 -1.81 2.38; H28 -3.09 -2.90 2.32; C29 -2.03 -1.28 3.25; H30 -1.97 -1.96 4.13; H31 -1.05 -1.54 2.73; C32 -2.08 0.16 3.77; H33 -2.99 0.29 4.38; H34 -1.25 0.28 4.48; C35 -1.99 1.27 2.73; H36 -1.29 2.07 3.02; Rh(s) -2.09 1.17 0.36; Rh(s) -0.76 -1.18 -0.03; Rh(s) 0.59 1.17 -0.08; Rh(s) 1.91 -1.18 0.06; Rh(s) 3.31 1.16 0.17; Rh(s) 1.91 3.51 0.18; Rh(s) -4.80 1.18 0.06; Rh(s) -3.48 -1.22 0.32"}}, "notes": ["Whatever has over nine atoms other than H is in a wider cell than the rest. Each energy is taken against its own cell's clean slab."], "doubts": ["Some of these results are doubtful; see the notes after them."], "notes_on_the_results": {"doubts": ["Rh(cyclo[CH2CH2CHCHCH2CHCHCH])(EtCp)* has a ring that lies on the slab, and holds its Rh by only one carbon, so it's well on the way to splitting."]}, "run_times": ["a search for a fragment's poses with the learned potential PET-MAD (136 atoms): 1,606 s on 16 vCPUs (AMD EPYC).", "a search for a step's saddles with the learned potential PET-MAD (136 atoms): 4,322 s on 16 vCPUs (AMD EPYC).", "rev-vdW-DF2 search for a saddle and its ends in our DFT code, with the learned potential PET-MAD choosing the steps, 2 runs (136 atoms): 1,608 to 2,733 s each on 16 vCPUs (AMD EPYC).", "rev-vdW-DF2 relaxation of a slab in our DFT code (100 atoms): 59 s on 16 vCPUs (AMD EPYC).", "rev-vdW-DF2 single point on a slab in our DFT code, with a search for lower electronic states, 3 runs (100 to 136 atoms): 37 to 2,624 s each on 16 vCPUs (AMD EPYC, Intel Xeon).", "r²SCAN+rVV10 single point on a slab in our DFT code, with a search for lower electronic states, 2 runs (100 to 136 atoms): 352 to 382 s each on 16 vCPUs (AMD EPYC).", "optB88-vdW single point on a slab in our DFT code, with a search for lower electronic states, 2 runs (100 to 136 atoms): 75 to 188 s each on 16 vCPUs (AMD EPYC, Intel Xeon).", "RPBE single point on a slab in our DFT code, with a search for lower electronic states, 2 runs (100 to 136 atoms): 57 to 111 s each on 16 vCPUs (AMD EPYC).", "searches for saddles and their ends with a learned potential, and not DFT (136 atoms): 10 s on one shared H100.", "rev-vdW-DF2 force constants of an adsorbate by finite differences in our DFT code, 6 runs (136 atoms): 1,319 to 1,909 s each on 16 vCPUs (AMD EPYC, Intel Xeon)."]}